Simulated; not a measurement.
{"formula": "Mg6SnO8", "space_group": "Fm-3m", "property": "band gap under pressure", "method": {"name": "r²SCAN, from cells of slightly less and more volume with the shape and atoms relaxed, at 0 K", "program": "dft", "known_error": "In our tests of r²SCAN on nine mostly stiff crystals without moments, the gap's dE/d ln V was on average 1.0 eV from the measured one and its dE/dP 7 meV per GPa, though a soft crystal's error per GPa can be many times that."}, "notes": ["The slopes leave out spin–orbit coupling, which can change them.", "The remaining notes are on the crystal's structure and ground state.", "The gap in r²SCAN is typically 20 to 30% too narrow, by our tests."], "values": {"gap_slope_with_pressure_meV_per_GPa": 43.5, "gap_slope_with_log_volume_eV": -6.05, "least_direct_gap_slope_with_log_volume_eV": -6.06, "hydrostatic_bulk_modulus_GPa": 139}, "structure": {"cell": {"a": 8.537}, "sites": [["Mg", "24d", 0, 0.25, 0.25], ["Sn", "4a", 0, 0, 0], ["O", "8c", 0.25, 0.25, 0.25], ["O", "24e", 0.2391, 0, 0]], "relaxed_in": "r²SCAN", "starting_structure": "a guess, made by putting other elements into a known structure and scaling its cell"}, "ground_state": {"method": "r²SCAN", "program": "dft", "energy_above_hull_meV_per_atom": 64, "band_gap_eV": 4.66, "band_gap_with_spin_orbit_eV": 4.66, "magnetic_order": "none"}, "notes_on_the_results": {"notes": ["With 2% less and more volume (steps of 0.02 in ln V), and the shape and atoms relaxed, the pressure changes by +2.89 and −2.67 GPa, which is a bulk modulus of 139 GPa.", "The r²SCAN gap changes by +120 meV when squeezed and by −122 meV when stretched, so dE/d ln V is −6.05 eV and dE/dP is 43.5 meV per GPa.", "The gap stays direct, so the least direct gap has nearly the same slope."]}, "run_times": {"this_property": ["r²SCAN relaxation in a fixed cell, 3 runs (15 atoms, 6×6×6 k-mesh): from 7 s (1 step) to 9 s (3 steps) on 4 vCPUs (AMD EPYC), summing to 25 s.", "r²SCAN single point with band energies, 3 runs (15 atoms, 4×4×4 k-mesh, bands at 22 k-points): 5 to 6 s each on 4 vCPUs (AMD EPYC), summing to 17 s.", "Together these used 2.8 vCPU-minutes."]}}